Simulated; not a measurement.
{"formula": "Tl4TeBrF", "space_group": "P2_1/m", "property": "electric field gradients and quadrupole couplings", "method": {"name": "r²SCAN+rVV10", "program": "dft", "known_error": "In our tests on 74 crystals, 83 quadrupole couplings of various elements lay typically 10% from the measured ones, and within 25% four times in five, though small ones can be far off."}, "notes": ["The gradients are for atoms at rest. Vzz is the tensor's principal value of largest size. A coupling is the size of eQVzz/h, for the isotope's tabulated quadrupole moment Q (Stone, IAEA, INDC(NDS)-0833, 2021). A site's number counts its element's sites in the structure's order.", "Spin–orbit coupling is left out, which can move the gradients at and beside Tl and Te. In our tests it moved some heavy elements' by next to nothing, and Bi's in Bi₂Se₃ by over half.", "We haven't compared a gradient at Tl1, Tl2 and Tl3 with measurement, so the known error doesn't cover it.", "The remaining notes are on the crystal's structure and ground state.", "Without spin–orbit coupling, a narrow gap in r²SCAN+rVV10 of a compound of Sb, Te, Hg or Tl can be too wide as well as too narrow.", "With spin–orbit coupling a gap in r²SCAN+rVV10 is usually too narrow, so it needn't be nearer the real one than the gap without."], "caution": "Some of these results are doubtful; see the notes after them.", "values": {"sites": {"Tl1": {"Vzz_1e21_V_per_m2": -15.2, "asymmetry": 0.3}, "Tl2": {"Vzz_1e21_V_per_m2": -20.5, "asymmetry": 0.84}, "Tl3": {"Vzz_1e21_V_per_m2": -7.27, "asymmetry": 0.79}, "Te": {"Vzz_1e21_V_per_m2": 4.53, "asymmetry": 0.15}, "Br": {"Vzz_1e21_V_per_m2": -2.91, "asymmetry": 0.78, "Vzz_axis": "at 49° to its shortest bond (to Tl)", "isotope": "79Br", "quadrupole_coupling_size_MHz": 21.7, "highest_NQR_line_MHz": 11.9}, "F": {"Vzz_1e21_V_per_m2": -1.58, "asymmetry": 0.03}}}, "structure": {"cell": {"a": 6.901, "b": 7.051, "c": 9.508, "beta": 111.35}, "sites": [["Tl", "2e", 0.1269, 0.25, 0.4271], ["Tl", "2e", 0.1161, 0.25, 0.8798], ["Tl", "4f", 0.4265, 0.0139, 0.2374], ["Te", "2e", 0.7489, 0.25, 0.5448], ["Br", "2e", 0.762, 0.25, 0.0832], ["F", "2e", 0.3245, 0.25, 0.7178]], "relaxed_in": "r²SCAN+rVV10", "starting_structure": "a calculated one from the Alexandria database"}, "ground_state": {"method": "r²SCAN+rVV10", "program": "dft", "energy_above_hull_meV_per_atom": 44, "magnetic_order": "none"}, "notes_on_the_results": {"notes": ["By Löwdin's projections, Br's p orbital along the axis of Vzz holds 1.81 electrons, and the two across it 1.78 each on average. These counts move charge from anions to cations, so they compare only between sites with like neighbours, and to about 0.03 electron. In our tests an imbalance of under 0.2 electron followed the gradient poorly.", "Where the asymmetry is near 1, Vzz's sign and axis say little."]}, "run_times": {"this_property": ["r²SCAN+rVV10 single point with electric field gradients (14 atoms, 96 k-points): 10 s on 16 vCPUs (Intel Xeon).", "r²SCAN+rVV10 single point (14 atoms, 96 k-points): 19 s on 16 vCPUs (Intel Xeon).", "Together these used 7.7 vCPU-minutes."]}}